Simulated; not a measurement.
{"formula": "Sr12Au5In", "space_group": "Immm", "property": "Bader charges", "method": {"name": "r²SCAN, with Bader's analysis of the density", "program": "our DFT code", "known_error": "In our tests on over 100 crystals, our DFT code's and VASP's mean charges of an element differed by 0.01 e in the median, and by about 0.3 e at most, in perchlorates, where our DFT code's match a calculation with all the electrons."}, "notes": ["Sites are numbered by element in the order of the structure's list, and are given only where an element's atoms differ by 0.05 e or more.", "A Bader charge is not an oxidation state: in a salt it's usually smaller, and in an alloy it also counts how the atoms share the space.", "Our own script averages the atoms' charges, and gives any maximum of the density on a bond between two like atoms of a non-metal or metalloid to those atoms.", "Electrons between the atoms, as in an electride, count as an atom's unless the density has a maximum there.", "The values leave out spin–orbit coupling."], "values": {"mean_charges_e": {"Sr": 1.01, "Au": -1.89, "In": -2.75}, "charges_of_unlike_sites_e": {"Sr1": 0.75, "Sr2": 1.13, "Sr3": 1.17, "Au1": -1.95, "Au2": -1.86, "Au3": -1.88}, "mean_basin_volumes_Å3": {"Sr": 28.9, "Au": 47.1, "In": 74.1}}, "structure": {"cell": {"a": 10.264, "b": 10.958, "c": 11.671}, "sites": [["Sr", "8l", 0, 0.1848, 0.2388], ["Sr", "8m", 0.3114, 0, 0.3392], ["Sr", "8n", 0.2815, 0.1743, 0], ["Au", "2a", 0, 0, 0], ["Au", "4g", 0, 0.3286, 0], ["Au", "4j", 0.5, 0, 0.1268], ["In", "2c", 0.5, 0.5, 0]], "relaxed_in": "r²SCAN", "starting_structure": "a calculated one from the Alexandria database"}, "ground_state": {"method": "r²SCAN", "program": "our DFT code", "energy_above_hull_meV_per_atom": 45, "magnetic_order": "none"}, "run_times": {"this_property": ["Our DFT code, r²SCAN single point with Bader charges (18 atoms, 144 k-points): 41 s on 16 vCPUs (Intel Xeon)."]}}